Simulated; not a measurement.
{"title": "Ge in place of Ga, by its depth in GaSb(110)", "sort": "surface segregation", "process": "epitaxy on GaSb from the vapour, or its doping, pretreatment or contamination", "equation": "Ge (deep) + Ga (shallow) → Ge (shallow) + Ga (deep)", "surface": "GaSb(110): unreconstructed, and the face of cleavage rather than the usual one of growth. It is clean.", "series": [{"series": "surface segregation, as the dopant changes (its sublattice: cation sites; crystal: GaSb; face: (110); cover: none)", "what_changes": "the dopant", "here": "Ge"}, {"series": "surface segregation, as the crystal changes (dopant: Ge; its sublattice: cation sites; face: (110); cover: none)", "what_changes": "the crystal", "here": "GaSb"}], "method": {"slab": "The slab has 9 atomic layers, and was built at the bulk's r²SCAN+rVV10 lattice constants. Its lowest layer is held, as is the underside's ending of H. The top's reconstruction and cover were chosen, and weren't tested against others. The dopant was relaxed from the lattice's sites, and from those with four neighbours in the lattice also with one bond stretched. No other form, such as an interstitial, was searched for. For this record DFT relaxed all but the 24 held atoms of the slab's 120 (Ga₅₃GeSb₅₄H₁₂), in a periodic cell of 12.95 by 12.21 Å at 90° (1.58 nm²) that is 32.5 Å high.", "dft": "Plane-wave PAW DFT in our DFT code, with a cutoff of 510 eV (around which the plane waves fade out), a 2×2 mesh of k-points shifted from Γ by 0.5 and 0.5 of a step, Gaussian smearing of 0.02 eV and a dipole correction. Structures were converged on r²SCAN+rVV10's own forces, to 0.03 eV/Å unless a doubt says otherwise, by our optimiser, in which a learned potential only chooses the next point. Each energy is then a single point with a search for lower electronic states, magnetic ones included. The values in HSE06-D3(BJ), rev-vdW-DF2 and RPBE are such single points on r²SCAN+rVV10's structures, and not those methods' own minima or saddles. RPBE has no dispersion term, so can put a state that dispersion binds, as it does a large adsorbed molecule, far too high. The values on a finer k-mesh are single points on the same structures.", "search": "Each slab was relaxed by DFT from the built lattice, with no search for rebuilt forms, so a lower form may exist.", "warnings": "The optimiser's points go through the program's interface for dynamics, which can warn of a trajectory's energy whenever the search jumps to an unrelated structure. A real change of electronic state at a given structure shows against its single point, and is then listed as a doubt."}, "known_errors": ["This sort of step missed our check against measurements. Against 6 measured segregation enthalpies on Si(001) and Ge(001), r²SCAN+rVV10 was off by 0.29 eV on average (53% of their mean size), and too low in 4. On the same structures the error was 0.30 eV (53%) in HSE06-D3(BJ), 0.26 eV (47%) in rev-vdW-DF2, 0.28 eV (51%) in RPBE. Of 9 differences over 0.3 eV between those cases, r²SCAN+rVV10 had the right sign in 8, and was off by 0.39 eV (72%) on average. The references are all one laboratory's, from growth that may not have reached equilibrium, and no compound was checked.", "On our structures, mostly of non-metals, VASP's single points repeated 133 of r²SCAN+rVV10's barriers to 0.008 eV on average (1% of their mean size), and 159 reaction energies to 0.012 eV (1%). A finer k-mesh moved such values by under 0.01 eV on average (under 1%), and by 0.17 eV at most.", "Segregation energies can depend more on the k-mesh than that average, where the dopant gives a carrier. A dopant can also give its carrier to the surface's own states, and its energy then needn't have levelled off by the deep reference's layer.", "Energies are electronic ones, extrapolated to no smearing, with no zero-point, thermal or entropy terms and no spin–orbit coupling. They hold for this slab and coverage, and the slab's size wasn't varied for this case."], "values": [{"quantity": "segregation energy to the top atomic layer", "definition": "The neutral slab's energy with the Ge atom there, less that with it in the sixth atomic layer, so it's negative where the shallower site is favoured. There is one Ge atom to 158 Å² of the face, so neither state is the dilute bulk's.", "eV": {"r²SCAN+rVV10": -0.65, "HSE06-D3(BJ)": -0.74, "rev-vdW-DF2": -0.43, "RPBE": -0.45, "r²SCAN+rVV10 on a finer k-mesh": -0.6}, "agreement": "The slab's 3 methods with dispersion agree on the sign, and span 0.31 eV, or 48% of r²SCAN+rVV10's value. RPBE, without dispersion, has the same sign as r²SCAN+rVV10."}, {"quantity": "segregation energy to the second atomic layer", "definition": "As for the value before, at this site.", "eV": {"r²SCAN+rVV10": -0.19, "HSE06-D3(BJ)": -0.22, "rev-vdW-DF2": -0.13, "RPBE": -0.09, "r²SCAN+rVV10 on a finer k-mesh": -0.24}, "agreement": "The slab's 3 methods with dispersion agree on the sign, and span 0.09 eV, or 47% of r²SCAN+rVV10's value. RPBE, without dispersion, has the same sign as r²SCAN+rVV10."}, {"quantity": "segregation energy to the third atomic layer", "definition": "As for the value before, at this site.", "eV": {"r²SCAN+rVV10": -0.17, "HSE06-D3(BJ)": -0.18, "rev-vdW-DF2": -0.12, "RPBE": -0.11, "r²SCAN+rVV10 on a finer k-mesh": -0.13}, "agreement": "The slab's 3 methods with dispersion agree on the sign, and span 0.06 eV, or 35% of r²SCAN+rVV10's value. RPBE, without dispersion, has the same sign as r²SCAN+rVV10."}, {"quantity": "segregation energy to the fourth atomic layer", "definition": "As for the value before, at this site.", "eV": {"r²SCAN+rVV10": -0.01, "HSE06-D3(BJ)": -0.01, "rev-vdW-DF2": -0.02, "RPBE": -0.02, "r²SCAN+rVV10 on a finer k-mesh": -0.03}, "agreement": "The slab's 3 methods with dispersion agree on the sign, and span 0.01 eV."}], "states": {"about": "All of these are r²SCAN+rVV10's, unless a key names another method. An atom's number is its place in the cell, and a bonded neighbour is any atom within about 1.3 times the sum of the covalent radii, which at a saddle can be a mere contact. Atoms' moments are Hirshfeld's. A slab's gap and edges are those of the whole thin slab at its k-points, surface states and underside included, so they aren't the material's own. Those points omit Γ, so they can overstate even the slab's gap, and serve only to compare states. The dipole is the whole cell's, and is positive where its positive end is on top.", "each": [{"state": "Ge in the top atomic layer", "formula": "Ga₅₃GeSb₅₄H₁₂", "forms_relaxed_by_dft": 1, "bonded_neighbours_Å": {"Ge8": "Sb20 2.64, Sb5 2.67, Sb4 2.67"}, "bader_charges_e": {"Ge8": -0.02}, "moments_muB": {"cell": 1.0, "Ge8": 0.51}, "gap_eV": {"r²SCAN+rVV10": 0.73, "HSE06-D3(BJ)": 1.02}, "band_edges_from_the_vacuum_eV": {"r²SCAN+rVV10": {"highest_filled": -4.92, "lowest_empty": -4.19}, "HSE06-D3(BJ)": {"highest_filled": -5.03, "lowest_empty": -4.01}}, "dipole_e_Å": -0.02, "positions_Å": "Sb4 2.21 4.33 24.91; Sb5 6.42 4.33 24.91; Ge8 4.32 5.93 24.53; Sb20 4.32 7.52 22.43"}, {"state": "Ge in the second atomic layer", "formula": "Ga₅₃GeSb₅₄H₁₂", "forms_relaxed_by_dft": 2, "bonded_neighbours_Å": {"Ge16": "Sb13 2.69, Sb14 2.70, Sb28 2.72, Sb4 2.73"}, "bader_charges_e": {"Ge16": 0.05}, "moments_muB": {"cell": 1.0}, "gap_eV": {"r²SCAN+rVV10": 0.18, "HSE06-D3(BJ)": 0.33}, "band_edges_from_the_vacuum_eV": {"r²SCAN+rVV10": {"highest_filled": -4.06, "lowest_empty": -3.88}, "HSE06-D3(BJ)": {"highest_filled": -4.01, "lowest_empty": -3.68}}, "dipole_e_Å": 0.0, "positions_Å": "Sb4 2.15 4.32 24.97; Sb13 -0.05 1.44 22.47; Sb14 4.38 1.42 22.47; Ge16 2.17 2.97 22.60; Sb28 2.15 4.50 20.35"}, {"state": "Ge in the third atomic layer", "formula": "Ga₅₃GeSb₅₄H₁₂", "forms_relaxed_by_dft": 2, "bonded_neighbours_Å": {"Ge32": "Sb20 2.69, Sb29 2.70, Sb28 2.70, Sb44 2.71"}, "bader_charges_e": {"Ge32": 0.04}, "moments_muB": {"cell": 1.0, "Ga8": 0.15, "Sb44": 0.11}, "gap_eV": {"r²SCAN+rVV10": 0.21, "HSE06-D3(BJ)": 0.34}, "band_edges_from_the_vacuum_eV": {"r²SCAN+rVV10": {"highest_filled": -4.11, "lowest_empty": -3.91}, "HSE06-D3(BJ)": {"highest_filled": -4.05, "lowest_empty": -3.71}}, "dipole_e_Å": -0.05, "positions_Å": "Sb20 4.32 7.53 22.55; Sb28 2.15 4.44 20.42; Sb29 6.49 4.44 20.42; Ge32 4.32 6.03 20.31; Sb44 4.32 7.59 18.09"}, {"state": "Ge in the fourth atomic layer", "formula": "Ga₅₃GeSb₅₄H₁₂", "forms_relaxed_by_dft": 2, "bonded_neighbours_Å": {"Ge40": "Sb37 2.70, Sb38 2.70, Sb52 2.72, Sb28 2.72"}, "bader_charges_e": {"Ge40": 0.06}, "moments_muB": {"cell": 1.0}, "gap_eV": {"r²SCAN+rVV10": 0.14, "HSE06-D3(BJ)": 0.26}, "band_edges_from_the_vacuum_eV": {"r²SCAN+rVV10": {"highest_filled": -3.94, "lowest_empty": -3.8}, "HSE06-D3(BJ)": {"highest_filled": -3.85, "lowest_empty": -3.59}}, "dipole_e_Å": -0.01, "positions_Å": "Sb28 2.16 4.51 20.45; Sb37 -0.04 1.39 18.18; Sb38 4.36 1.39 18.18; Ge40 2.16 2.97 18.21; Sb52 2.16 4.52 15.97"}, {"state": "Ge in the sixth atomic layer", "formula": "Ga₅₃GeSb₅₄H₁₂", "forms_relaxed_by_dft": 2, "bonded_neighbours_Å": {"Ge64": "Sb61 2.71, Sb62 2.71, Sb52 2.72, Sb76 2.73"}, "bader_charges_e": {"Ge64": 0.06}, "moments_muB": {"cell": 1.0, "Sb52": 0.11, "Sb76": 0.11}, "gap_eV": {"r²SCAN+rVV10": 0.16, "HSE06-D3(BJ)": 0.3}, "band_edges_from_the_vacuum_eV": {"r²SCAN+rVV10": {"highest_filled": -3.96, "lowest_empty": -3.79}, "HSE06-D3(BJ)": {"highest_filled": -3.89, "lowest_empty": -3.58}}, "dipole_e_Å": -0.03, "positions_Å": "Sb52 2.16 4.52 16.11; Sb61 -0.04 1.39 13.89; Sb62 4.36 1.39 13.89; Ge64 2.16 2.97 13.87; Sb76 2.16 4.53 11.63"}]}, "run_times": ["r²SCAN+rVV10 relaxation in our DFT code, with the learned potential PET-MAD choosing the steps, 9 runs (120 atoms): 328 to 1,336 s each on 32 vCPUs (AMD EPYC, Intel Xeon).", "r²SCAN+rVV10 single point in our DFT code, with a search for lower electronic states, 9 runs (120 atoms): 194 to 679 s each on 32 vCPUs (AMD EPYC, Intel Xeon).", "rev-vdW-DF2 single point in our DFT code, with a search for lower electronic states, 5 runs (120 atoms): 234 to 378 s each on 32 vCPUs (AMD EPYC).", "RPBE single point in our DFT code, with a search for lower electronic states, 5 runs (120 atoms): 123 to 387 s each on 32 vCPUs (AMD EPYC).", "HSE06-D3(BJ) single point in our DFT code, with a search for lower electronic states, 4 runs (120 atoms): 42 to 47 s each on one H100.", "r²SCAN+rVV10 single point in our DFT code, with a search for lower electronic states, 5 runs (120 atoms): 542 to 974 s each on 60 vCPUs (AMD EPYC, Intel Xeon).", "HSE06-D3(BJ) single point in our DFT code, with a search for lower electronic states (120 atoms): 1,186 s on 60 vCPUs (AMD EPYC)."]}